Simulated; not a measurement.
{"formula": "ErMn2Si2", "space_group": "I4/mmm", "property": "orbital make-up of the electronic states", "method": {"name": "r²SCAN, with Löwdin's projections of the states", "program": "our DFT code", "known_error": "In our tests on 61 crystals, our DFT code and VASP agreed within 0.05 eV on a centre and 1 point on a share nine times in ten, but another choice of orbitals often changes a share by 10 to 60% of itself, and typically moves a centre by 0.1 eV, or by 0.3 for an early metal's d and 0.7 for a metal's p."}, "notes": ["Our DFT code projects the states on free atoms' orbitals, made orthogonal by Löwdin's method, and our own script averages over energy, so counts and shares are approximate.", "A shell's centre is the mean energy of the middle 80% of its filled states, over all its element's atoms, and its marks are the means around their 10% and 90% points. Its count includes its share of the bonds, so a formally empty shell has one too.", "Energies are from the Fermi level, and states are counted down to −12 eV, or −17 for Er 5d and Si 3p. A shell may have gaps between its marks, so its centre is a mean and needn't be a level. Weight in a distant band can pull a mark far out, and the centre too.", "Densities of states are of both spins, and are converged to about 5%, except beside narrow peaks and in dips. Those at the Fermi level are averaged over about 0.1 eV, so beside a steep edge they take in its tail.", "The rest of the states lies in shells that aren't named, such as most elements' outer s, or in no orbital, as between the atoms. Most metals' empty p shells aren't projected on, so their neighbours' counts and shares take in part of that weight.", "The d shell of Er is wide enough to take in part of the neighbours' states, so its weight in the filled states and at the Fermi level can be too high.", "The remaining notes are on the crystal's structure and ground state.", "Er is calculated as trivalent, with its 4f electrons held in the core, so their moment and levels are left out. Its PAW file is pslibrary's, regenerated with an added f projector that was set by agreement with VASP.", "r²SCAN can give a metal moments that are too large, or that the real one lacks, and can choose the wrong order."], "structure": {"cell": {"a": 3.855, "c": 10.426}, "sites": [["Er", "2a", 0, 0, 0], ["Mn", "4d", 0, 0.5, 0.25], ["Si", "4e", 0, 0, 0.3832]], "relaxed_in": "r²SCAN", "starting_structure": "a calculated one from the Materials Project"}, "values": {"filled_shells": {"Er 5d": {"electrons_per_atom": 2.3, "centre_eV": -2.82, "lower_mark_eV": -8.1, "upper_mark_eV": -0.4}, "Mn 3d": {"electrons_per_atom": 5.9, "centre_eV": -2.15, "lower_mark_eV": -4.1, "upper_mark_eV": -0.7}, "Si 3p": {"electrons_per_atom": 3.1, "centre_eV": -3.4, "lower_mark_eV": -6.1, "upper_mark_eV": -1.3}}, "states_at_the_fermi_level_per_eV_per_atom": 0.37, "mean_states_per_eV_per_atom_in_ranges_from_the_fermi_level": {"−1.5 to 0 eV": 0.75, "−0.3 to 0 eV": 0.48, "0 to 0.3 eV": 0.38, "0 to 1.5 eV": 0.55}, "shares_at_the_fermi_level_percent": {"Mn 3d": 63, "Er 5d": 16, "Si 3p": 11, "the rest": 10}, "states_at_the_fermi_level_per_eV_per_atom_of_its_element": {"Er 5d": 0.3, "Mn 3d": 0.59, "Si 3p": 0.1}}, "ground_state": {"method": "r²SCAN", "program": "our DFT code", "energy_above_hull_meV_per_atom": 0, "magnetic_order_without_4f_moments": "antiferromagnetic"}, "notes_on_the_results": {"notes": ["Within 1.5 eV of the Fermi level the density of states, per eV and atom and averaged over about 0.1 eV, is highest (1.11) at −1.40 eV. Within 1.5 eV of the Fermi level it is lowest (0.21) at +0.55 eV."]}, "run_times": {"this_property": ["Our DFT code, r²SCAN single point with density of states (10 atoms, 324 k-points, 2,023-point k-mesh for the density of states, spin-polarised): 17 s on 16 vCPUs (AMD EPYC)."]}}